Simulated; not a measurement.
{"title": "Sb in place of Si, by its depth in H-covered Si(001)-2×1", "sort": "surface segregation", "process": "epitaxy on Si from the vapour, or its doping, pretreatment or contamination", "equation": "Sb (deep) + Si (shallow) → Sb (shallow) + Si (deep)", "surface": "H-covered Si(001)-2×1: rows of dimers, eight to a cell. Each dangling bond bears H.", "series": [{"series": "surface segregation, as the dopant changes (crystal: Si; face: (001)-2×1; cover: H)", "what_changes": "the dopant", "here": "Sb"}, {"series": "surface segregation, as the cover changes (dopant: Sb; crystal: Si; face: (001)-2×1)", "what_changes": "the cover", "here": "H"}, {"series": "surface segregation, as the crystal changes (dopant: Sb; face: (001)-2×1; cover: H)", "what_changes": "the crystal", "here": "Si"}, {"series": "surface segregation, as the face changes (dopant: Sb; crystal: Si; cover: H)", "what_changes": "the face", "here": "(001)-2×1"}, {"series": "surface segregation, as the strain changes (dopant: Sb; crystal: Si; face: (001)-2×1; cover: H)", "what_changes": "the strain", "here": "none"}], "method": {"slab": "The slab has 14 atomic layers, and was built at the bulk's r²SCAN+rVV10 lattice constants. Its lowest two layers are held, as is the underside's ending of H. The top's reconstruction and cover were chosen, and weren't tested against others. The dopant was relaxed from the lattice's sites. No other form, such as an interstitial, was searched for. For this record DFT relaxed all but the 64 held atoms of the slab's 272 (Si₂₂₃SbH₄₈), in a periodic cell of 15.37 by 15.37 Å at 90° (2.36 nm²) that is 32.5 Å high. Any DFT that went into making the slab beforehand, as for its lattice constants, was done in our DFT code, another plane-wave PAW code.", "dft": "Plane-wave PAW DFT in VASP 6.6.1, with a cutoff of 500 eV, the single k-point (0.25, 0.25), Gaussian smearing of 0.02 eV and a dipole correction. Each gas is one molecule in a box, at the same cutoff. The PAW datasets are VASP's H_GW, Sb_GW and Si, whose projectors are applied in real space on slabs. Structures were converged on r²SCAN+rVV10's own forces, to 0.03 eV/Å unless a doubt says otherwise, by our optimiser, in which a learned potential only chooses the next point. Each energy is then a single point from a fresh start, with its total moment held at a whole number. Where a closed shell on a slab had orbitals that polarise easily, or a narrow gap, a start with opposed moments was tried too, and a triplet if that won, if the gap was narrow or, in r²SCAN+rVV10, if one atom had filled and empty levels close together. A molecule with a small gap was tried at other total moments. Other methods began from r²SCAN+rVV10's moments, and on a slab kept an open shell's total. The lowest state is given, and that search can miss a lower one. The values in HSE06-D3(BJ), rev-vdW-DF2 and RPBE are such single points on r²SCAN+rVV10's structures, and not those methods' own minima or saddles. RPBE has no dispersion term, so can put a state that dispersion binds, as it does a large adsorbed molecule, far too high. Short launches in RPBE start each run, seed its spins, and print the charges of r²SCAN+rVV10's orbitals, which they then hold still. Their energies and forces, of which VASP can warn, aren't used.", "search": "Each slab was relaxed by DFT from the built lattice, with no search for rebuilt forms, so a lower form may exist."}, "known_errors": ["This sort of step missed our check against measurements. Against 6 measured segregation enthalpies on Si(001) and Ge(001), r²SCAN+rVV10 was off by 0.29 eV on average (53% of their mean size), and too low in 4. On the same structures the error was 0.30 eV (53%) in HSE06-D3(BJ), 0.26 eV (47%) in rev-vdW-DF2, 0.28 eV (51%) in RPBE. Of 9 differences over 0.3 eV between those cases, r²SCAN+rVV10 had the right sign in 8, and was off by 0.39 eV (72%) on average. The references are all one laboratory's, from growth that may not have reached equilibrium, and no compound was checked. These checks, and any counts of repeated searches, are from calculations in our DFT code, another code. On our DFT code's structures for 81 cases, VASP's barriers and energies differed from that code's by a mean 0.016 eV in r²SCAN+rVV10 (1.4% of their mean size), by 0.009 eV or less in HSE06-D3(BJ) and RPBE (under 1%), and by 0.031 eV in rev-vdW-DF2 (3%). In the 38 quickest of 64 cases that were repeated whole, r²SCAN+rVV10's values differed by a median 0.013 eV (1%). But three of those searches ended with another path or site, and had values up to fourfold, or 1.5 eV, apart.", "In our DFT code, a finer k-mesh moved barriers and reaction energies by under 0.01 eV on average (under 1%), and by 0.17 eV at most.", "Segregation energies can depend more on the k-mesh than that average, where the dopant gives a carrier. A dopant can also give its carrier to the surface's own states, and its energy then needn't have levelled off by the deep reference's layer. Those tests were in our DFT code.", "Energies are electronic ones, extrapolated to no smearing, with no zero-point, thermal or entropy terms and no spin–orbit coupling. They hold for this slab and coverage, and the slab's size wasn't varied for this case."], "doubts": ["Some of these results are doubtful; see the notes after them."], "values": [{"quantity": "segregation energy to the top atomic layer", "definition": "The neutral slab's energy with the Sb atom there, less that with it in the ninth atomic layer, so it's negative where the shallower site is favoured. There is one Sb atom to 236 Å² of the face, so neither state is the dilute bulk's. In a covered site the Sb atom starts bonded to that site's H.", "eV": {"r²SCAN+rVV10": 0.35, "HSE06-D3(BJ)": 0.42, "rev-vdW-DF2": 0.31, "RPBE": 0.3}, "agreement": "The slab's 3 methods with dispersion agree on the sign, and span 0.11 eV, or 31% of r²SCAN+rVV10's value. RPBE, without dispersion, has the same sign as r²SCAN+rVV10."}, {"quantity": "segregation energy to the second atomic layer", "definition": "As for the value before, at this site.", "eV": {"r²SCAN+rVV10": -0.07, "HSE06-D3(BJ)": -0.03, "rev-vdW-DF2": -0.06, "RPBE": -0.06}, "agreement": "The slab's 3 methods with dispersion agree on the sign, and span 0.04 eV. RPBE, without dispersion, has the same sign as r²SCAN+rVV10."}, {"quantity": "segregation energy to the third atomic layer (between the dimer rows)", "definition": "As for the value before, at this site.", "eV": {"r²SCAN+rVV10": -0.06, "HSE06-D3(BJ)": -0.01, "rev-vdW-DF2": -0.06, "RPBE": -0.1}, "agreement": "The slab's 3 methods with dispersion agree on the sign, and span 0.05 eV. RPBE, without dispersion, has the same sign as r²SCAN+rVV10."}, {"quantity": "segregation energy to the third atomic layer (under a dimer row)", "definition": "As for the value before, at this site.", "eV": {"r²SCAN+rVV10": 0.1, "HSE06-D3(BJ)": 0.12, "rev-vdW-DF2": 0.08, "RPBE": 0.08}, "agreement": "The slab's 3 methods with dispersion agree on the sign, and span 0.04 eV. RPBE, without dispersion, has the same sign as r²SCAN+rVV10."}, {"quantity": "segregation energy to the fourth atomic layer (between the dimer rows)", "definition": "As for the value before, at this site.", "eV": {"r²SCAN+rVV10": -0.07, "HSE06-D3(BJ)": -0.04, "rev-vdW-DF2": -0.08, "RPBE": -0.09}, "agreement": "The slab's 3 methods with dispersion agree on the sign, and span 0.04 eV. RPBE, without dispersion, has the same sign as r²SCAN+rVV10."}, {"quantity": "segregation energy to the fourth atomic layer (under a dimer row)", "definition": "As for the value before, at this site.", "eV": {"r²SCAN+rVV10": 0.15, "HSE06-D3(BJ)": 0.16, "rev-vdW-DF2": 0.13, "RPBE": 0.12}, "agreement": "The slab's 3 methods with dispersion agree on the sign, and span 0.03 eV, or 20% of r²SCAN+rVV10's value. RPBE, without dispersion, has the same sign as r²SCAN+rVV10."}, {"quantity": "segregation energy to the sixth atomic layer", "definition": "As for the value before, at this site.", "eV": {"r²SCAN+rVV10": 0.0, "HSE06-D3(BJ)": 0.01, "rev-vdW-DF2": 0.0, "RPBE": 0.0}, "agreement": "The slab's 3 methods with dispersion span 0.01 eV."}, {"quantity": "segregation energy to the top atomic layer, with that site's H gone to the gas as ½ H₂", "definition": "The energy of the slab with a bare Sb atom in its top layer and of half a H₂ molecule, less that of the wholly covered slab with the Sb atom in the ninth atomic layer.", "eV": {"r²SCAN+rVV10": -1.28, "HSE06-D3(BJ)": -1.22, "rev-vdW-DF2": -1.28, "RPBE": -1.41}, "agreement": "The slab's 3 methods with dispersion agree on the sign, and span 0.06 eV, or 5% of r²SCAN+rVV10's value. RPBE, without dispersion, has the same sign as r²SCAN+rVV10."}], "notes": ["HSE06-D3(BJ)'s values, and any that build on them, are less sure for the state “Sb in the top atomic layer”, the state “Sb in the second atomic layer”, the state “Sb in the third atomic layer (between the dimer rows)”, the state “Sb in the third atomic layer (under a dimer row)”, the state “Sb in the fourth atomic layer (between the dimer rows)”, the state “Sb in the fourth atomic layer (under a dimer row)”, the state “Sb in the sixth atomic layer” and the state “Sb in the ninth atomic layer”, where r²SCAN+rVV10's gap is under 0.3 eV, since exact exchange on so few k-points can open a false gap.", "HSE06-D3(BJ)'s exact exchange is on VASP's coarser grid (PRECFOCK = Fast). "], "states": {"about": "All of these are r²SCAN+rVV10's, unless a key names another method. An atom's number is its place in the cell, and a bonded neighbour is any atom within about 1.3 times the sum of the covalent radii, which at a saddle can be a mere contact. An atom's moment is that within its Voronoi cell. A slab's gap and edges are those of the whole thin slab at its k-points, surface states and underside included, so they aren't the material's own. Those points omit Γ, so they can overstate even the slab's gap, and serve only to compare states. Where a molecule has no bound empty level, its LUMO is a state of its box. The dipole is the whole cell's, and is positive where its positive end is on top. Bader's charges are left out where their basins were doubtful, and on a slab with covalent bonds between like atoms, where their signs can mislead. Hirshfeld's are on another scale, and are usually several times smaller. ", "each": [{"state": "Sb in the top atomic layer", "formula": "Si₂₂₃SbH₄₈", "forms_relaxed_by_dft": 1, "bonded_neighbours_Å": {"Sb11": "H271 1.71, Si23 2.58, Si27 2.59, Si12 2.63"}, "hirshfeld_charges_e": {"Sb11": 0.22}, "moments_muB": {"cell": 1.0}, "gap_eV": {"r²SCAN+rVV10": 0.03, "HSE06-D3(BJ)": 0.05}, "dipole_e_Å": 0.76, "positions_Å": "Sb11 8.40 7.68 24.56; Si12 11.03 7.68 24.48; Si23 7.77 5.59 23.18; Si27 7.76 9.78 23.19; H271 7.81 7.67 26.17"}, {"state": "Sb in the second atomic layer", "formula": "Si₂₂₃SbH₄₈", "forms_relaxed_by_dft": 1, "bonded_neighbours_Å": {"Sb23": "Si11 2.60, Si7 2.60, Si39 2.61, Si38 2.64"}, "hirshfeld_charges_e": {"Sb23": 0.12}, "moments_muB": {"cell": 1.0}, "gap_eV": {"r²SCAN+rVV10": 0.11, "HSE06-D3(BJ)": 0.2}, "band_edges_from_the_vacuum_eV": {"r²SCAN+rVV10": {"highest_filled": -3.67, "lowest_empty": -3.57}, "HSE06-D3(BJ)": {"highest_filled": -3.6, "lowest_empty": -3.4}}, "dipole_e_Å": 0.41, "positions_Å": "Si7 8.57 3.60 24.66; Si11 8.56 7.92 24.65; Sb23 7.68 5.76 23.51; Si38 5.58 5.77 21.90; Si39 9.65 5.76 21.80"}, {"state": "Sb in the third atomic layer (between the dimer rows)", "formula": "Si₂₂₃SbH₄₈", "forms_relaxed_by_dft": 1, "bonded_neighbours_Å": {"Sb38": "Si22 2.59, Si23 2.59, Si54 2.60, Si58 2.60"}, "hirshfeld_charges_e": {"Sb38": 0.14}, "moments_muB": {"cell": 1.0}, "gap_eV": {"r²SCAN+rVV10": 0.04, "HSE06-D3(BJ)": 0.08}, "dipole_e_Å": 0.52, "positions_Å": "Si22 3.55 5.77 23.43; Si23 7.99 5.76 23.43; Sb38 5.77 5.76 22.10; Si54 5.77 3.68 20.54; Si58 5.76 7.85 20.54"}, {"state": "Sb in the third atomic layer (under a dimer row)", "formula": "Si₂₂₃SbH₄₈", "forms_relaxed_by_dft": 1, "bonded_neighbours_Å": {"Sb39": "Si55 2.55, Si59 2.55, Si24 2.57, Si23 2.57"}, "hirshfeld_charges_e": {"Sb39": 0.14}, "moments_muB": {"cell": 1.0}, "gap_eV": {"r²SCAN+rVV10": 0.04, "HSE06-D3(BJ)": 0.08}, "dipole_e_Å": 0.52, "positions_Å": "Si23 7.66 5.77 23.46; Si24 11.56 5.76 23.46; Sb39 9.61 5.76 21.78; Si55 9.61 3.67 20.33; Si59 9.61 7.86 20.33"}, {"state": "Sb in the fourth atomic layer (between the dimer rows)", "formula": "Si₂₂₃SbH₄₈", "forms_relaxed_by_dft": 1, "bonded_neighbours_Å": {"Sb58": "Si75 2.59, Si74 2.59, Si38 2.59, Si42 2.59"}, "hirshfeld_charges_e": {"Sb58": 0.14}, "moments_muB": {"cell": 1.0}, "gap_eV": {"r²SCAN+rVV10": 0.02, "HSE06-D3(BJ)": 0.05}, "dipole_e_Å": 0.54, "positions_Å": "Si38 5.77 5.60 22.19; Si42 5.76 9.78 22.19; Sb58 5.76 7.69 20.67; Si74 3.73 7.69 19.07; Si75 7.80 7.68 19.07"}, {"state": "Sb in the fourth atomic layer (under a dimer row)", "formula": "Si₂₂₃SbH₄₈", "forms_relaxed_by_dft": 1, "bonded_neighbours_Å": {"Sb59": "Si39 2.54, Si43 2.54, Si75 2.54, Si76 2.54"}, "hirshfeld_charges_e": {"Sb59": 0.14}, "moments_muB": {"cell": 1.0}, "gap_eV": {"r²SCAN+rVV10": 0.02, "HSE06-D3(BJ)": 0.05}, "dipole_e_Å": 0.53, "positions_Å": "Si39 9.61 5.60 21.89; Si43 9.60 9.77 21.89; Sb59 9.61 7.69 20.45; Si75 7.46 7.69 19.09; Si76 11.75 7.69 19.09"}, {"state": "Sb in the sixth atomic layer", "formula": "Si₂₂₃SbH₄₈", "forms_relaxed_by_dft": 1, "bonded_neighbours_Å": {"Sb87": "Si102 2.55, Si71 2.56, Si75 2.56, Si103 2.57"}, "hirshfeld_charges_e": {"Sb87": 0.14}, "moments_muB": {"cell": 1.0}, "gap_eV": {"r²SCAN+rVV10": 0.02, "HSE06-D3(BJ)": 0.05}, "dipole_e_Å": 0.36, "positions_Å": "Si71 7.64 3.68 19.32; Si75 7.63 7.85 19.32; Sb87 7.65 5.76 17.84; Si102 5.60 5.77 16.33; Si103 9.77 5.76 16.39"}, {"state": "Sb in the ninth atomic layer", "formula": "Si₂₂₃SbH₄₈", "forms_relaxed_by_dft": 1, "bonded_neighbours_Å": {"Sb139": "Si122 2.56, Si151 2.56, Si155 2.56, Si123 2.57"}, "hirshfeld_charges_e": {"Sb139": 0.14}, "moments_muB": {"cell": 1.0}, "gap_eV": {"r²SCAN+rVV10": 0.02, "HSE06-D3(BJ)": 0.06}, "dipole_e_Å": 0.14, "positions_Å": "Si122 5.60 7.69 15.23; Si123 9.78 7.68 15.28; Sb139 7.70 7.69 13.78; Si151 7.70 5.60 12.30; Si155 7.69 9.77 12.30"}, {"state": "Sb in the top atomic layer, without that site's H", "formula": "Si₂₂₃SbH₄₇", "forms_relaxed_by_dft": 1, "bonded_neighbours_Å": {"Sb11": "Si27 2.61, Si23 2.61, Si12 2.66"}, "hirshfeld_charges_e": {"Sb11": 0.06}, "gap_eV": {"r²SCAN+rVV10": 1.37, "HSE06-D3(BJ)": 1.78}, "band_edges_from_the_vacuum_eV": {"r²SCAN+rVV10": {"highest_filled": -5.05, "lowest_empty": -3.68}, "HSE06-D3(BJ)": {"highest_filled": -5.26, "lowest_empty": -3.48}}, "dipole_e_Å": 0.18, "positions_Å": "Sb11 8.25 7.69 24.94; Si12 10.88 7.69 24.50; Si23 7.81 5.74 23.25; Si27 7.81 9.63 23.25"}, {"state": "H₂ in the gas", "formula": "H₂", "bonded_neighbours_Å": {"H1": "H2 0.74"}, "hirshfeld_charges_e": {"H1": 0.0}, "homo_lumo_gap_eV": {"r²SCAN+rVV10": 10.86, "HSE06-D3(BJ)": 11.46}}]}, "notes_on_the_results": {"doubts": ["In the state “Sb in the top atomic layer”, the state “Sb in the third atomic layer (between the dimer rows)”, the state “Sb in the third atomic layer (under a dimer row)”, the state “Sb in the fourth atomic layer (between the dimer rows)”, the state “Sb in the fourth atomic layer (under a dimer row)”, the state “Sb in the sixth atomic layer” and the state “Sb in the ninth atomic layer” the slab has no gap over its k-points, as where a carrier spreads through it, so its total moment is only the one that was imposed. "]}, "run_times": ["r²SCAN+rVV10 relaxation in VASP, with the learned potential PET-MAD choosing the steps, 9 runs (271 to 272 atoms): 3,046 to 11,668 s each on 32 vCPUs (AMD EPYC, Intel Xeon).", "r²SCAN+rVV10 single point in VASP, after a rough start in RPBE, 9 runs (271 to 272 atoms): 1,431 to 5,701 s each on 32 vCPUs (AMD EPYC, Intel Xeon).", "r²SCAN+rVV10 relaxation of a molecule in VASP, with the learned potential PET-MAD choosing the steps (2 atoms): 67 s on 8 vCPUs (AMD EPYC).", "r²SCAN+rVV10 single point of a molecule in VASP, after a rough start in RPBE (2 atoms): 107 s on 8 vCPUs (Intel Xeon).", "rev-vdW-DF2 single point in VASP, after a rough start in RPBE, 9 runs (271 to 272 atoms): 1,112 to 3,138 s each on 32 vCPUs (AMD EPYC, Intel Xeon).", "RPBE single point in VASP, after a rough start in RPBE, 9 runs (271 to 272 atoms): 609 to 2,573 s each on 32 vCPUs (AMD EPYC, Intel Xeon).", "HSE06-D3(BJ) single point in VASP, after a rough start in RPBE, 9 runs (271 to 272 atoms): 8,943 to 33,055 s each on 32 vCPUs (AMD EPYC, Intel Xeon).", "rev-vdW-DF2 single point of a molecule in VASP, after a rough start in RPBE (2 atoms): 34 s on 8 vCPUs (AMD EPYC).", "RPBE single point of a molecule in VASP, after a rough start in RPBE (2 atoms): 19 s on 8 vCPUs (AMD EPYC).", "HSE06-D3(BJ) single point of a molecule in VASP, after a rough start in RPBE (2 atoms): 26 s on 8 vCPUs (AMD EPYC)."]}